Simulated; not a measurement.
{"formula": "BaAl3Ge3", "space_group": "Pm-3n", "property": "plasma frequency and Fermi velocity", "method": {"name": "r²SCAN", "program": "The DFT code and BoltzTraP2 26.3.1", "known_error": "In our tests on 28 metals, its plasma frequencies missed the measured ones by 13% in the median and were mostly too high, most of all in the magnets Fe and FeSn, at 1.7 and 2.6 times the measured."}, "notes": ["BoltzTraP2 interpolated the bands from 168 irreducible k-points. The sums over the Fermi surface are at 300 K, without spin–orbit coupling. The plasma frequency is Drude's, unscreened. All electrons are taken to have one mean free path λ, which isn't calculated. Correlations that make electrons heavier are left out."], "values": {"plasma_frequency_eV": 3.68, "rms_fermi_velocity_1e5_m_per_s": 9.66, "resistivity_times_mean_free_path_1e-16_ohm_m2": 35.1}, "structure": {"cell": {"a": 7.057}, "sites": [["Ba", "2a", 0, 0, 0], ["Al", "6c", 0.25, 0, 0.5], ["Ge", "6d", 0.25, 0.5, 0]], "relaxed_in": "r²SCAN", "starting_structure": "a calculated one from the Alexandria database"}, "ground_state": {"method": "r²SCAN", "program": "dft", "energy_above_hull_meV_per_atom": 74, "magnetic_order": "none"}, "notes_on_the_results": {"notes": ["On their own k-mesh, these sums have 0.14 states per eV and atom at the Fermi level."]}, "run_times": {"this_property": ["r²SCAN single point with band energies, 2 runs (14 atoms, 128 k-points, bands at 19 k-points): 7 to 20 s each on 4 vCPUs.", "r²SCAN single point with band energies, 8 runs (14 atoms, 128 k-points): from 7 s (bands at 40 k-points) to 42 s (bands at 320 k-points) on 16 vCPUs, summing to 2.3 min.", "BoltzTraP2, band interpolation and Boltzmann transport, 4 runs (14 atoms): from 7 s (4 bands, 19 irreducible k-points) to 9 s (5 bands, 84 irreducible k-points) on 4 vCPUs, summing to 33 s.", "Together these used 41 vCPU-minutes."]}}